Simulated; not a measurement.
{"formula": "Y2AlSiC", "space_group": "P2_1/m", "property": "Bader charges", "method": {"name": "r²SCAN, with Bader's analysis of the density", "program": "our DFT code", "known_error": "In our tests on over 100 crystals, our DFT code's and VASP's mean charges of an element differed by 0.01 e in the median, and by about 0.3 e at most, in perchlorates, where our DFT code's match a calculation with all the electrons."}, "notes": ["A Bader charge is not an oxidation state: in a salt it's usually smaller, and in an alloy it also counts how the atoms share the space.", "Our own script averages the atoms' charges, and gives any maximum of the density on a bond between two like atoms of a non-metal or metalloid to those atoms.", "Electrons between the atoms, as in an electride, count as an atom's unless the density has a maximum there."], "values": {"mean_charges_e": {"Y": 1.72, "Al": 1.56, "Si": -2.44, "C": -2.57}, "mean_basin_volumes_Å3": {"Y": 15.9, "Al": 10.2, "Si": 35.2, "C": 21.0}}, "structure": {"cell": {"a": 6.627, "b": 3.838, "c": 8.088, "beta": 107.53}, "sites": [["Y", "2e", 0.1816, 0.25, 0.3822], ["Y", "2e", 0.2013, 0.25, 0.964], ["Al", "2e", 0.5257, 0.25, 0.7457], ["Si", "2e", 0.7086, 0.25, 0.3043], ["C", "2e", 0.8306, 0.25, 0.8284]], "relaxed_in": "r²SCAN", "starting_structure": "a calculated one from the Alexandria database"}, "ground_state": {"method": "r²SCAN", "program": "our DFT code", "energy_above_hull_meV_per_atom": 63, "magnetic_order": "none"}, "run_times": {"this_property": ["Our DFT code, r²SCAN single point with Bader charges (10 atoms, 432 k-points): 8 s on 16 vCPUs (AMD EPYC)."]}}